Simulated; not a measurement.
{"material": "amorphous Ga₀.₈Mg₀.₂O₁.₀₂N₀.₂₅ on 4H-SiC", "family": "amorphous insulators on GaN and silicon carbide", "design": {"channel": "4H-SiC", "host": "Ga", "guest": "Mg", "share": 0.2, "nitrogen": 0.2}, "what": "one periodic stack of amorphous Ga₀.₈Mg₀.₂O₁.₀₂N₀.₂₅ and 4H-SiC(0001), with two interfaces", "formula": "Ga44Mg11C120H24N16O65Si120", "method": "Quenched from the melt with the learned potential PET-MAD, and partly relaxed in r²SCAN with the channel's inner planes held. The barriers use this stack's line-up, HSE06 edges for the channel, and dielectric-dependent PBE0 edges for the vibrating glass. The channel is two mirrored halves, whose backs are capped with hydrogen and face each other across a gap.", "check_against_measurements": {"summary": "Barriers for holes were compared with 18 photoemission values from three groups, mostly of simple oxides on GaN. A change of insulator within one group's values was 0.63 eV off, against 1.03 eV for predicting no change, but among the metal oxides alone it was hardly better than predicting no change. Barriers for electrons failed the same check (1.6 eV off, no better than no change), and oxynitrides, the interface's own dipole and the other properties are unchecked.", "properties": {"barrier for holes": {"bar": "missed, with an error in a change of 0.63 eV, where 0.5 was allowed and predicting no change gives 1.03", "least_change_taken_as_resolved": "0.65 eV"}}, "failed": {"barrier for electrons": "an error in a change of 1.63 eV, against a bar of 0.50 and 1.60 for predicting no change"}}, "known_limit": "Against 12 measured cases on GaN and SiC, ten of this method's conduction edges were within about 0.8 eV, as often high as low. MgO's was about 3 eV too low, and that of an oxide of Al and Ti 1.5 eV too high. So a change in the barrier for electrons between insulators was no better than predicting none.", "caveats": ["By our own rule, a cell is partly crystallised if its cations' strongest Bragg peak is over half a perfect crystal's. Glassy ones have 0.15 to 0.4 of it, and some lie between.", "The hybrid's gaps of these glasses can miss those of real films by about 2 eV either way. Silica's is 9.9 eV against a measured 8.9 (Afanas'ev and Stesmans, 2000), and MgO's barriers on GaN are 2.3 eV for holes and 0.1 for electrons, against a measured 1.2 and 2.8 (Supardan and colleagues, 2019)."], "quench_ps": 13.8, "partly_crystallised": false, "strongest_bragg_peak_of_the_cations": 0.232, "barriers_ev": {"electrons": -1.272, "holes": 2.117}, "r2scan_gap_at_one_k_point_ev": 1.423, "largest_force_left_ev_angstrom": 0.196, "structure_from_learned_potential": {"lattice_angstrom": [[9.228, 5.328, 0.0], [-9.228, 5.328, 0.0], [0.0, 0.0, 47.811]], "sites_fractional": [["Si", 0.0011, 0.4995, 0.5729], ["Si", 0.1725, 0.8393, 0.5748], ["Si", 0.9996, 0.0019, 0.5742], ["Si", 0.1667, 0.3349, 0.5736], ["Si", 0.335, 0.6707, 0.572], ["Si", 0.3317, 0.1693, 0.5725], ["Si", 0.5005, 0.4976, 0.5727], ["Si", 0.6658, 0.8311, 0.5743], ["Si", 0.5022, 0.0027, 0.5724], ["Si", 0.6661, 0.3346, 0.574], ["Si", 0.8386, 0.6714, 0.5737], ["Si", 0.833, 0.1666, 0.5727], ["C", 0.1676, 0.6699, 0.5601], ["C", 0.3352, 0.0031, 0.5601], ["C", 0.1649, 0.1678, 0.5599], ["C", 0.3342, 0.5016, 0.5601], ["C", 0.5021, 0.8355, 0.5598], ["C", 0.4999, 0.3335, 0.5595], ["C", 0.6682, 0.666, 0.5607], ["C", 0.8315, 0.9989, 0.5604], ["C", 0.6686, 0.1689, 0.5598], ["C", 0.834, 0.5021, 0.5604], ["C", 0.004, 0.8375, 0.5606], ["C", 0.9996, 0.3326, 0.5599], ["Si", 0.1665, 0.6676, 0.5207], ["Si", 0.3331, 0.0002, 0.5207], ["Si", 0.1659, 0.1667, 0.5207], ["Si", 0.3332, 0.4998, 0.5206], ["Si", 0.5007, 0.8338, 0.5205], ["Si", 0.5001, 0.3334, 0.5204], ["Si", 0.6672, 0.6665, 0.5209], ["Si", 0.8329, 0.9996, 0.5209], ["Si", 0.6672, 0.1672, 0.5206], ["Si", 0.8333, 0.5005, 0.521], ["Si", 0.001, 0.8342, 0.5211], ["Si", 0.9998, 0.3329, 0.5206], ["C", 0.1667, 0.5, 0.5075], ["C", 0.3333, 0.8333, 0.5075], ["C", 0.1667, 1.0, 0.5075], ["C", 0.3333, 0.3333, 0.5075], ["C", 0.5, 0.6667, 0.5075], ["C", 0.5, 0.1667, 0.5075], ["C", 0.6667, 0.5, 0.5075], ["C", 0.8333, 0.8333, 0.5075], ["C", 0.6667, 1.0, 0.5075], ["C", 0.8333, 0.3333, 0.5075], ["C", 0.0, 0.6667, 0.5075], ["C", 0.0, 0.1667, 0.5075], ["Si", 0.1667, 0.5, 0.4679], ["Si", 0.3333, 0.8333, 0.4679], ["Si", 0.1667, 1.0, 0.4679], ["Si", 0.3333, 0.3333, 0.4679], ["Si", 0.5, 0.6667, 0.4679], ["Si", 0.5, 0.1667, 0.4679], ["Si", 0.6667, 0.5, 0.4679], ["Si", 0.8333, 0.8333, 0.4679], ["Si", 0.6667, 1.0, 0.4679], ["Si", 0.8333, 0.3333, 0.4679], ["Si", 0.0, 0.6667, 0.4679], ["Si", 0.0, 0.1667, 0.4679], ["C", 0.1667, 0.6667, 0.4547], ["C", 0.3333, 0.0, 0.4547], ["C", 0.1667, 0.1667, 0.4547], ["C", 0.3333, 0.5, 0.4547], ["C", 0.5, 0.8333, 0.4547], ["C", 0.5, 0.3333, 0.4547], ["C", 0.6667, 0.6667, 0.4547], ["C", 0.8333, 0.0, 0.4547], ["C", 0.6667, 0.1667, 0.4547], ["C", 0.8333, 0.5, 0.4547], ["C", 0.0, 0.8333, 0.4547], ["C", 0.0, 0.3333, 0.4547], ["Si", 0.1667, 0.6667, 0.4152], ["Si", 0.3333, 0.0, 0.4152], ["Si", 0.1667, 0.1667, 0.4152], ["Si", 0.3333, 0.5, 0.4152], ["Si", 0.5, 0.8333, 0.4152], ["Si", 0.5, 0.3333, 0.4152], ["Si", 0.6667, 0.6667, 0.4152], ["Si", 0.8333, 0.0, 0.4152], ["Si", 0.6667, 0.1667, 0.4152], ["Si", 0.8333, 0.5, 0.4152], ["Si", 0.0, 0.8333, 0.4152], ["Si", 0.0, 0.3333, 0.4152], ["C", 1.0, 0.5, 0.4021], ["C", 0.1667, 0.8333, 0.4021], ["C", 0.0, 0.0, 0.4021], ["C", 0.1667, 0.3333, 0.4021], ["C", 0.3333, 0.6667, 0.4021], ["C", 0.3333, 0.1667, 0.4021], ["C", 0.5, 0.5, 0.4021], ["C", 0.6667, 0.8333, 0.4021], ["C", 0.5, 1.0, 0.4021], ["C", 0.6667, 0.3333, 0.4021], ["C", 0.8333, 0.6667, 0.4021], ["C", 0.8333, 0.1667, 0.4021], ["Si", 1.0, 0.5, 0.3625], ["Si", 0.1667, 0.8333, 0.3625], ["Si", 0.0, 0.0, 0.3625], ["Si", 0.1667, 0.3333, 0.3625], ["Si", 0.3333, 0.6667, 0.3625], ["Si", 0.3333, 0.1667, 0.3625], ["Si", 0.5, 0.5, 0.3625], ["Si", 0.6667, 0.8333, 0.3625], ["Si", 0.5, 1.0, 0.3625], ["Si", 0.6667, 0.3333, 0.3625], ["Si", 0.8333, 0.6667, 0.3625], ["Si", 0.8333, 0.1667, 0.3625], ["C", 0.1667, 0.6667, 0.3493], ["C", 0.3333, 0.0, 0.3493], ["C", 0.1667, 0.1667, 0.3493], ["C", 0.3333, 0.5, 0.3493], ["C", 0.5, 0.8333, 0.3493], ["C", 0.5, 0.3333, 0.3493], ["C", 0.6667, 0.6667, 0.3493], ["C", 0.8333, 0.0, 0.3493], ["C", 0.6667, 0.1667, 0.3493], ["C", 0.8333, 0.5, 0.3493], ["C", 0.0, 0.8333, 0.3493], ["C", 0.0, 0.3333, 0.3493], ["H", 0.1667, 0.6667, 0.327], ["H", 0.3333, 0.0, 0.327], ["H", 0.1667, 0.1667, 0.327], ["H", 0.3333, 0.5, 0.327], ["H", 0.5, 0.8333, 0.327], ["H", 0.5, 0.3333, 0.327], ["H", 0.6667, 0.6667, 0.327], ["H", 0.8333, 0.0, 0.327], ["H", 0.6667, 0.1667, 0.327], ["H", 0.8333, 0.5, 0.327], ["H", 0.0, 0.8333, 0.327], ["H", 0.0, 0.3333, 0.327], ["Si", 0.9986, 0.5008, 0.9985], ["Si", 0.1662, 0.8335, 0.0006], ["Si", 0.9983, 0.9986, 0.9998], ["Si", 0.1665, 0.3395, 0.9995], ["Si", 0.3319, 0.6693, 0.0008], ["Si", 0.3298, 0.1643, 0.9982], ["Si", 0.4957, 0.4982, 0.9989], ["Si", 0.6617, 0.8326, 0.9997], ["Si", 0.4998, 0.0013, 0.0006], ["Si", 0.6634, 0.3296, 0.9986], ["Si", 0.8324, 0.6678, 0.9997], ["Si", 0.8331, 0.1666, 0.0011], ["C", 0.1636, 0.6664, 0.0136], ["C", 0.3319, 0.0008, 0.0131], ["C", 0.165, 0.169, 0.0123], ["C", 0.332, 0.5012, 0.0137], ["C", 0.4993, 0.8346, 0.0138], ["C", 0.4971, 0.3315, 0.012], ["C", 0.6649, 0.6664, 0.0123], ["C", 0.8307, 0.9979, 0.0132], ["C", 0.6669, 0.1671, 0.014], ["C", 0.8308, 0.5001, 0.0121], ["C", 0.9984, 0.8329, 0.0137], ["C", 0.9994, 0.3354, 0.013], ["Si", 0.1658, 0.6663, 0.0526], ["Si", 0.3331, 0.0005, 0.0524], ["Si", 0.1667, 0.1674, 0.052], ["Si", 0.3329, 0.4997, 0.0526], ["Si", 0.5003, 0.8337, 0.0528], ["Si", 0.4993, 0.3327, 0.0518], ["Si", 0.6664, 0.6664, 0.0522], ["Si", 0.8327, 0.9994, 0.0525], ["Si", 0.6667, 0.1669, 0.0528], ["Si", 0.8329, 0.5001, 0.0519], ["Si", 0.9996, 0.8331, 0.0527], ["Si", 0.0003, 0.3342, 0.0524], ["C", 0.1667, 0.5, 0.0657], ["C", 0.3333, 0.8333, 0.0657], ["C", 0.1667, 1.0, 0.0657], ["C", 0.3333, 0.3333, 0.0657], ["C", 0.5, 0.6667, 0.0657], ["C", 0.5, 0.1667, 0.0657], ["C", 0.6667, 0.5, 0.0657], ["C", 0.8333, 0.8333, 0.0657], ["C", 0.6667, 1.0, 0.0657], ["C", 0.8333, 0.3333, 0.0657], ["C", 0.0, 0.6667, 0.0657], ["C", 0.0, 0.1667, 0.0657], ["Si", 0.1667, 0.5, 0.1053], ["Si", 0.3333, 0.8333, 0.1053], ["Si", 0.1667, 1.0, 0.1053], ["Si", 0.3333, 0.3333, 0.1053], ["Si", 0.5, 0.6667, 0.1053], ["Si", 0.5, 0.1667, 0.1053], ["Si", 0.6667, 0.5, 0.1053], ["Si", 0.8333, 0.8333, 0.1053], ["Si", 0.6667, 1.0, 0.1053], ["Si", 0.8333, 0.3333, 0.1053], ["Si", 0.0, 0.6667, 0.1053], ["Si", 0.0, 0.1667, 0.1053], ["C", 0.1667, 0.6667, 0.1185], ["C", 0.3333, 0.0, 0.1185], ["C", 0.1667, 0.1667, 0.1185], ["C", 0.3333, 0.5, 0.1185], ["C", 0.5, 0.8333, 0.1185], ["C", 0.5, 0.3333, 0.1185], ["C", 0.6667, 0.6667, 0.1185], ["C", 0.8333, 0.0, 0.1185], ["C", 0.6667, 0.1667, 0.1185], ["C", 0.8333, 0.5, 0.1185], ["C", 0.0, 0.8333, 0.1185], ["C", 0.0, 0.3333, 0.1185], ["Si", 0.1667, 0.6667, 0.158], ["Si", 0.3333, 0.0, 0.158], ["Si", 0.1667, 0.1667, 0.158], ["Si", 0.3333, 0.5, 0.158], ["Si", 0.5, 0.8333, 0.158], ["Si", 0.5, 0.3333, 0.158], ["Si", 0.6667, 0.6667, 0.158], ["Si", 0.8333, 0.0, 0.158], ["Si", 0.6667, 0.1667, 0.158], ["Si", 0.8333, 0.5, 0.158], ["Si", 0.0, 0.8333, 0.158], ["Si", 0.0, 0.3333, 0.158], ["C", 1.0, 0.5, 0.171], ["C", 0.1667, 0.8333, 0.171], ["C", 0.0, 0.0, 0.171], ["C", 0.1667, 0.3333, 0.171], ["C", 0.3333, 0.6667, 0.171], ["C", 0.3333, 0.1667, 0.171], ["C", 0.5, 0.5, 0.171], ["C", 0.6667, 0.8333, 0.171], ["C", 0.5, 1.0, 0.171], ["C", 0.6667, 0.3333, 0.171], ["C", 0.8333, 0.6667, 0.171], ["C", 0.8333, 0.1667, 0.171], ["Si", 1.0, 0.5, 0.2106], ["Si", 0.1667, 0.8333, 0.2106], ["Si", 0.0, 0.0, 0.2106], ["Si", 0.1667, 0.3333, 0.2106], ["Si", 0.3333, 0.6667, 0.2106], ["Si", 0.3333, 0.1667, 0.2106], ["Si", 0.5, 0.5, 0.2106], ["Si", 0.6667, 0.8333, 0.2106], ["Si", 0.5, 1.0, 0.2106], ["Si", 0.6667, 0.3333, 0.2106], ["Si", 0.8333, 0.6667, 0.2106], ["Si", 0.8333, 0.1667, 0.2106], ["C", 0.1667, 0.6667, 0.2238], ["C", 0.3333, 0.0, 0.2238], ["C", 0.1667, 0.1667, 0.2238], ["C", 0.3333, 0.5, 0.2238], ["C", 0.5, 0.8333, 0.2238], ["C", 0.5, 0.3333, 0.2238], ["C", 0.6667, 0.6667, 0.2238], ["C", 0.8333, 0.0, 0.2238], ["C", 0.6667, 0.1667, 0.2238], ["C", 0.8333, 0.5, 0.2238], ["C", 0.0, 0.8333, 0.2238], ["C", 0.0, 0.3333, 0.2238], ["H", 0.1667, 0.6667, 0.2462], ["H", 0.3333, 0.0, 0.2462], ["H", 0.1667, 0.1667, 0.2462], ["H", 0.3333, 0.5, 0.2462], ["H", 0.5, 0.8333, 0.2462], ["H", 0.5, 0.3333, 0.2462], ["H", 0.6667, 0.6667, 0.2462], ["H", 0.8333, 0.0, 0.2462], ["H", 0.6667, 0.1667, 0.2462], ["H", 0.8333, 0.5, 0.2462], ["H", 0.0, 0.8333, 0.2462], ["H", 0.0, 0.3333, 0.2462], ["O", 0.9477, 0.8512, 0.8642], ["O", 0.8306, 0.1675, 0.6082], ["N", 0.5428, 0.1092, 0.7655], ["O", 0.6744, 0.9259, 0.7665], ["Ga", 0.5467, 0.2406, 0.6816], ["O", 0.6572, 0.3374, 0.7184], ["Ga", 0.0061, 0.1793, 0.625], ["N", 0.9983, 0.5015, 0.9626], ["O", 0.1514, 0.1124, 0.9149], ["O", 0.8617, 0.688, 0.6082], ["Ga", 0.8694, 0.6387, 0.7934], ["Mg", 0.2441, 0.8515, 0.8161], ["N", 0.622, 0.7506, 0.8542], ["N", 0.6551, 0.3233, 0.6092], ["Ga", 0.6502, 0.6439, 0.8268], ["Ga", 0.5862, 0.9705, 0.6886], ["Ga", 0.2422, 0.2434, 0.7366], ["Mg", 0.7655, 0.4043, 0.8459], ["Ga", 0.8071, 0.961, 0.8005], ["O", 0.3456, 0.6739, 0.6065], ["O", 0.7577, 0.1075, 0.7097], ["O", 0.6569, 0.311, 0.9652], ["Ga", 0.3687, 0.5091, 0.7812], ["O", 0.7616, 0.4638, 0.7684], ["N", 0.1818, 0.1965, 0.8544], ["Ga", 0.3257, 0.5044, 0.6221], ["O", 0.0619, 0.5182, 0.7492], ["Ga", 0.7889, 0.8666, 0.8751], ["O", 0.7838, 0.7712, 0.8003], ["O", 0.571, 0.9135, 0.6523], ["Mg", 0.1859, 0.9661, 0.9363], ["O", 0.4828, 0.4974, 0.9654], ["Ga", 0.9556, 0.3863, 0.883], ["O", 0.8082, 0.2711, 0.9211], ["N", 0.0813, 0.9393, 0.6615], ["O", 0.1616, 0.9772, 0.8095], ["O", 0.4159, 0.142, 0.6513], ["Mg", 0.2281, 0.3851, 0.8359], ["O", 0.5981, 0.9922, 0.9188], ["O", 0.7456, 0.8201, 0.9143], ["N", 0.9994, 0.0124, 0.6101], ["Ga", 0.0204, 0.6593, 0.6233], ["Ga", 0.8727, 0.7776, 0.7306], ["O", 0.1786, 0.3999, 0.7947], ["O", 0.3284, 0.177, 0.6068], ["Ga", 0.985, 0.3397, 0.9439], ["O", 0.2508, 0.7534, 0.6652], ["O", 0.1985, 0.8746, 0.8571], ["O", 0.9535, 0.408, 0.6984], ["O", 0.5067, 0.0063, 0.9671], ["Ga", 0.662, 0.1556, 0.9487], ["Mg", 0.6027, 0.4579, 0.7455], ["Ga", 0.7056, 0.2709, 0.7827], ["O", 0.8359, 0.1719, 0.9667], ["O", 0.7834, 0.2874, 0.8162], ["O", 0.2024, 0.7805, 0.719], ["O", 0.8463, 0.6831, 0.9644], ["Ga", 0.9163, 0.8539, 0.6345], ["Ga", 0.8392, 0.8466, 0.9474], ["O", 0.0059, 0.5021, 0.6066], ["O", 0.1605, 0.8279, 0.9665], ["O", 0.2644, 0.5948, 0.845], ["O", 0.9348, 0.9647, 0.7161], ["Ga", 0.5985, 0.7598, 0.6435], ["Ga", 0.0298, 0.3493, 0.7719], ["Ga", 0.1095, 0.4346, 0.7181], ["Ga", 0.0076, 0.6639, 0.9478], ["Ga", 0.1321, 0.7162, 0.7562], ["O", 0.4854, 0.4809, 0.6074], ["O", 0.4225, 0.637, 0.9171], ["O", 0.756, 0.2416, 0.8679], ["Ga", 0.1373, 0.0102, 0.8468], ["O", 0.6674, 0.8193, 0.6079], ["N", 0.9834, 0.7686, 0.7619], ["N", 0.8681, 0.0707, 0.8756], ["O", 0.4287, 0.5906, 0.6534], ["O", 0.2948, 0.8592, 0.7728], ["Ga", 0.6417, 0.1632, 0.7316], ["N", 0.567, 0.4199, 0.6679], ["O", 0.756, 0.7533, 0.6583], ["O", 0.0658, 0.3405, 0.9064], ["N", 0.5101, 0.8099, 0.7101], ["O", 0.2216, 0.0735, 0.7482], ["N", 0.1647, 0.3413, 0.6096], ["Ga", 0.035, 0.747, 0.8777], ["Ga", 0.7441, 0.1123, 0.8956], ["Ga", 0.4938, 0.9125, 0.7804], ["O", 0.3386, 0.6743, 0.9675], ["O", 0.2797, 0.5271, 0.7021], ["O", 0.3997, 0.4006, 0.7532], ["Ga", 0.5679, 0.8082, 0.9283], ["O", 0.9657, 0.0508, 0.7759], ["Ga", 0.7589, 0.5824, 0.6713], ["O", 0.3044, 0.1466, 0.9641], ["Mg", 0.3433, 0.9907, 0.7388], ["N", 0.001, 0.9968, 0.9641], ["O", 0.8434, 0.2465, 0.7602], ["Ga", 0.5702, 0.7603, 0.7419], ["O", 0.6675, 0.832, 0.9649], ["O", 0.0207, 0.3496, 0.8454], ["O", 0.4168, 0.6844, 0.7666], ["O", 0.6733, 0.666, 0.7375], ["O", 0.7373, 0.5346, 0.8233], ["O", 0.2405, 0.2354, 0.6974], ["N", 0.9602, 0.5505, 0.8677], ["Ga", 0.8642, 0.2373, 0.6801], ["Mg", 0.0836, 0.7592, 0.6831], ["Ga", 0.076, 0.1769, 0.8864], ["N", 0.1844, 0.8425, 0.6113], ["Ga", 0.3442, 0.5275, 0.9479], ["O", 0.083, 0.2757, 0.7389], ["Ga", 0.8455, 0.1639, 0.8375], ["O", 0.0515, 0.7761, 0.9166], ["O", 0.6978, 0.2048, 0.6624], ["O", 0.9754, 0.1676, 0.6641], ["Ga", 0.0641, 0.0665, 0.6862], ["Ga", 0.507, 0.3293, 0.6291], ["O", 0.874, 0.6439, 0.7057], ["N", 0.1654, 0.3501, 0.9619], ["Mg", 0.8697, 0.0749, 0.7424], ["O", 0.9343, 0.6172, 0.6568], ["Ga", 0.1519, 0.177, 0.95], ["Ga", 0.4527, 0.7297, 0.8397], ["Mg", 0.8654, 0.4767, 0.7284], ["Ga", 0.6627, 0.1654, 0.6242], ["Mg", 0.3687, 0.8373, 0.6319], ["Ga", 0.0774, 0.5508, 0.8367], ["O", 0.485, 0.0691, 0.7039], ["O", 0.4478, 0.8711, 0.818], ["O", 0.5082, 0.0032, 0.6067], ["O", 0.0521, 0.6437, 0.8062], ["Ga", 0.0826, 0.9695, 0.7759], ["Mg", 0.3869, 0.4434, 0.6827], ["Ga", 0.3217, 0.7201, 0.6973], ["Ga", 0.2312, 0.0207, 0.6334], ["O", 0.4514, 0.535, 0.8159]]}, "structure_after_r2scan": {"lattice_angstrom": [[9.228, 5.328, 0.0], [-9.228, 5.328, 0.0], [0.0, 0.0, 47.811]], "sites_fractional": [["Si", 0.001, 0.4977, 0.5726], ["Si", 0.172, 0.8364, 0.5745], ["Si", 0.0004, 0.0003, 0.5738], ["Si", 0.166, 0.333, 0.5736], ["Si", 0.3354, 0.6693, 0.5723], ["Si", 0.3317, 0.1683, 0.5721], ["Si", 0.5001, 0.497, 0.5726], ["Si", 0.6661, 0.8302, 0.5745], ["Si", 0.5029, 0.0009, 0.5729], ["Si", 0.6663, 0.3342, 0.5737], ["Si", 0.8381, 0.6697, 0.5732], ["Si", 0.8335, 0.1657, 0.5724], ["C", 0.1681, 0.668, 0.5602], ["C", 0.3359, 0.0019, 0.5606], ["C", 0.1651, 0.1667, 0.5598], ["C", 0.334, 0.5005, 0.5603], ["C", 0.5022, 0.8342, 0.5602], ["C", 0.5, 0.333, 0.5595], ["C", 0.6679, 0.6653, 0.5609], ["C", 0.8319, 0.9978, 0.5607], ["C", 0.6685, 0.1677, 0.5601], ["C", 0.8342, 0.501, 0.5604], ["C", 0.0039, 0.8358, 0.5605], ["C", 0.9998, 0.3313, 0.5598], ["Si", 0.1668, 0.6673, 0.5207], ["Si", 0.3333, 0.9999, 0.5207], ["Si", 0.1659, 0.1665, 0.5205], ["Si", 0.333, 0.4996, 0.5206], ["Si", 0.5007, 0.8336, 0.5206], ["Si", 0.5002, 0.3334, 0.5203], ["Si", 0.667, 0.6663, 0.5209], ["Si", 0.8328, 0.9993, 0.5209], ["Si", 0.6671, 0.1669, 0.5205], ["Si", 0.8332, 0.5002, 0.5208], ["Si", 0.0011, 0.834, 0.5209], ["Si", 0.9999, 0.3327, 0.5204], ["C", 0.1667, 0.5, 0.5075], ["C", 0.3333, 0.8333, 0.5075], ["C", 0.1667, 1.0, 0.5075], ["C", 0.3333, 0.3333, 0.5075], ["C", 0.5, 0.6667, 0.5075], ["C", 0.5, 0.1667, 0.5075], ["C", 0.6667, 0.5, 0.5075], ["C", 0.8333, 0.8333, 0.5075], ["C", 0.6667, 1.0, 0.5075], ["C", 0.8333, 0.3333, 0.5075], ["C", 0.0, 0.6667, 0.5075], ["C", 0.0, 0.1667, 0.5075], ["Si", 0.1667, 0.5, 0.4679], ["Si", 0.3333, 0.8333, 0.4679], ["Si", 0.1667, 1.0, 0.4679], ["Si", 0.3333, 0.3333, 0.4679], ["Si", 0.5, 0.6667, 0.4679], ["Si", 0.5, 0.1667, 0.4679], ["Si", 0.6667, 0.5, 0.4679], ["Si", 0.8333, 0.8333, 0.4679], ["Si", 0.6667, 1.0, 0.4679], ["Si", 0.8333, 0.3333, 0.4679], ["Si", 0.0, 0.6667, 0.4679], ["Si", 0.0, 0.1667, 0.4679], ["C", 0.1667, 0.6667, 0.4547], ["C", 0.3333, 0.0, 0.4547], ["C", 0.1667, 0.1667, 0.4547], ["C", 0.3333, 0.5, 0.4547], ["C", 0.5, 0.8333, 0.4547], ["C", 0.5, 0.3333, 0.4547], ["C", 0.6667, 0.6667, 0.4547], ["C", 0.8333, 0.0, 0.4547], ["C", 0.6667, 0.1667, 0.4547], ["C", 0.8333, 0.5, 0.4547], ["C", 0.0, 0.8333, 0.4547], ["C", 0.0, 0.3333, 0.4547], ["Si", 0.1667, 0.6667, 0.4152], ["Si", 0.3333, 0.0, 0.4152], ["Si", 0.1667, 0.1667, 0.4152], ["Si", 0.3333, 0.5, 0.4152], ["Si", 0.5, 0.8333, 0.4152], ["Si", 0.5, 0.3333, 0.4152], ["Si", 0.6667, 0.6667, 0.4152], ["Si", 0.8333, 0.0, 0.4152], ["Si", 0.6667, 0.1667, 0.4152], ["Si", 0.8333, 0.5, 0.4152], ["Si", 0.0, 0.8333, 0.4152], ["Si", 0.0, 0.3333, 0.4152], ["C", 1.0, 0.5, 0.4021], ["C", 0.1667, 0.8333, 0.4021], ["C", 0.0, 0.0, 0.4021], ["C", 0.1667, 0.3333, 0.4021], ["C", 0.3333, 0.6667, 0.4021], ["C", 0.3333, 0.1667, 0.4021], ["C", 0.5, 0.5, 0.4021], ["C", 0.6667, 0.8333, 0.4021], ["C", 0.5, 1.0, 0.4021], ["C", 0.6667, 0.3333, 0.4021], ["C", 0.8333, 0.6667, 0.4021], ["C", 0.8333, 0.1667, 0.4021], ["Si", 1.0, 0.5, 0.3625], ["Si", 0.1667, 0.8333, 0.3625], ["Si", 0.0, 0.0, 0.3625], ["Si", 0.1667, 0.3333, 0.3625], ["Si", 0.3333, 0.6667, 0.3625], ["Si", 0.3333, 0.1667, 0.3625], ["Si", 0.5, 0.5, 0.3625], ["Si", 0.6667, 0.8333, 0.3625], ["Si", 0.5, 1.0, 0.3625], ["Si", 0.6667, 0.3333, 0.3625], ["Si", 0.8333, 0.6667, 0.3625], ["Si", 0.8333, 0.1667, 0.3625], ["C", 0.1667, 0.6667, 0.3493], ["C", 0.3333, 0.0, 0.3493], ["C", 0.1667, 0.1667, 0.3493], ["C", 0.3333, 0.5, 0.3493], ["C", 0.5, 0.8333, 0.3493], ["C", 0.5, 0.3333, 0.3493], ["C", 0.6667, 0.6667, 0.3493], ["C", 0.8333, 0.0, 0.3493], ["C", 0.6667, 0.1667, 0.3493], ["C", 0.8333, 0.5, 0.3493], ["C", 0.0, 0.8333, 0.3493], ["C", 0.0, 0.3333, 0.3493], ["H", 0.1667, 0.6667, 0.327], ["H", 0.3333, 0.0, 0.327], ["H", 0.1667, 0.1667, 0.327], ["H", 0.3333, 0.5, 0.327], ["H", 0.5, 0.8333, 0.327], ["H", 0.5, 0.3333, 0.327], ["H", 0.6667, 0.6667, 0.327], ["H", 0.8333, 0.0, 0.327], ["H", 0.6667, 0.1667, 0.327], ["H", 0.8333, 0.5, 0.327], ["H", 0.0, 0.8333, 0.327], ["H", 0.0, 0.3333, 0.327], ["Si", 0.9995, 0.5015, 0.9992], ["Si", 0.1669, 0.8324, 0.0011], ["Si", 0.9983, 0.997, 0.9997], ["Si", 0.1683, 0.3385, 0.0003], ["Si", 0.3333, 0.6692, 0.0007], ["Si", 0.3307, 0.1633, 0.9987], ["Si", 0.497, 0.4977, 0.9989], ["Si", 0.6631, 0.8321, 0.9998], ["Si", 0.4989, 0.9993, 0.0008], ["Si", 0.664, 0.3298, 0.9988], ["Si", 0.8324, 0.6673, 0.9997], ["Si", 0.8324, 0.1645, 0.002], ["C", 0.1655, 0.666, 0.0136], ["C", 0.3323, 0.9999, 0.0131], ["C", 0.1655, 0.1676, 0.0122], ["C", 0.3335, 0.5013, 0.0135], ["C", 0.5002, 0.8339, 0.0135], ["C", 0.4979, 0.3311, 0.0119], ["C", 0.6652, 0.6659, 0.0121], ["C", 0.8314, 0.9968, 0.0131], ["C", 0.6665, 0.1662, 0.0139], ["C", 0.831, 0.4998, 0.012], ["C", 0.9988, 0.8321, 0.0135], ["C", 0.9998, 0.3343, 0.0129], ["Si", 0.1662, 0.6663, 0.0528], ["Si", 0.3333, 0.0003, 0.0526], ["Si", 0.1666, 0.1669, 0.0523], ["Si", 0.3332, 0.4998, 0.0527], ["Si", 0.5004, 0.8335, 0.0528], ["Si", 0.4994, 0.3327, 0.0519], ["Si", 0.6664, 0.6663, 0.0522], ["Si", 0.8326, 0.9988, 0.0527], ["Si", 0.6664, 0.1666, 0.0529], ["Si", 0.8328, 0.5001, 0.0521], ["Si", 0.9995, 0.8329, 0.0527], ["Si", 0.0004, 0.3341, 0.0527], ["C", 0.1667, 0.5, 0.0657], ["C", 0.3333, 0.8333, 0.0657], ["C", 0.1667, 1.0, 0.0657], ["C", 0.3333, 0.3333, 0.0657], ["C", 0.5, 0.6667, 0.0657], ["C", 0.5, 0.1667, 0.0657], ["C", 0.6667, 0.5, 0.0657], ["C", 0.8333, 0.8333, 0.0657], ["C", 0.6667, 1.0, 0.0657], ["C", 0.8333, 0.3333, 0.0657], ["C", 0.0, 0.6667, 0.0657], ["C", 0.0, 0.1667, 0.0657], ["Si", 0.1667, 0.5, 0.1053], ["Si", 0.3333, 0.8333, 0.1053], ["Si", 0.1667, 1.0, 0.1053], ["Si", 0.3333, 0.3333, 0.1053], ["Si", 0.5, 0.6667, 0.1053], ["Si", 0.5, 0.1667, 0.1053], ["Si", 0.6667, 0.5, 0.1053], ["Si", 0.8333, 0.8333, 0.1053], ["Si", 0.6667, 1.0, 0.1053], ["Si", 0.8333, 0.3333, 0.1053], ["Si", 0.0, 0.6667, 0.1053], ["Si", 0.0, 0.1667, 0.1053], ["C", 0.1667, 0.6667, 0.1185], ["C", 0.3333, 0.0, 0.1185], ["C", 0.1667, 0.1667, 0.1185], ["C", 0.3333, 0.5, 0.1185], ["C", 0.5, 0.8333, 0.1185], ["C", 0.5, 0.3333, 0.1185], ["C", 0.6667, 0.6667, 0.1185], ["C", 0.8333, 0.0, 0.1185], ["C", 0.6667, 0.1667, 0.1185], ["C", 0.8333, 0.5, 0.1185], ["C", 0.0, 0.8333, 0.1185], ["C", 0.0, 0.3333, 0.1185], ["Si", 0.1667, 0.6667, 0.158], ["Si", 0.3333, 0.0, 0.158], ["Si", 0.1667, 0.1667, 0.158], ["Si", 0.3333, 0.5, 0.158], ["Si", 0.5, 0.8333, 0.158], ["Si", 0.5, 0.3333, 0.158], ["Si", 0.6667, 0.6667, 0.158], ["Si", 0.8333, 0.0, 0.158], ["Si", 0.6667, 0.1667, 0.158], ["Si", 0.8333, 0.5, 0.158], ["Si", 0.0, 0.8333, 0.158], ["Si", 0.0, 0.3333, 0.158], ["C", 1.0, 0.5, 0.171], ["C", 0.1667, 0.8333, 0.171], ["C", 0.0, 0.0, 0.171], ["C", 0.1667, 0.3333, 0.171], ["C", 0.3333, 0.6667, 0.171], ["C", 0.3333, 0.1667, 0.171], ["C", 0.5, 0.5, 0.171], ["C", 0.6667, 0.8333, 0.171], ["C", 0.5, 1.0, 0.171], ["C", 0.6667, 0.3333, 0.171], ["C", 0.8333, 0.6667, 0.171], ["C", 0.8333, 0.1667, 0.171], ["Si", 1.0, 0.5, 0.2106], ["Si", 0.1667, 0.8333, 0.2106], ["Si", 0.0, 0.0, 0.2106], ["Si", 0.1667, 0.3333, 0.2106], ["Si", 0.3333, 0.6667, 0.2106], ["Si", 0.3333, 0.1667, 0.2106], ["Si", 0.5, 0.5, 0.2106], ["Si", 0.6667, 0.8333, 0.2106], ["Si", 0.5, 1.0, 0.2106], ["Si", 0.6667, 0.3333, 0.2106], ["Si", 0.8333, 0.6667, 0.2106], ["Si", 0.8333, 0.1667, 0.2106], ["C", 0.1667, 0.6667, 0.2238], ["C", 0.3333, 0.0, 0.2238], ["C", 0.1667, 0.1667, 0.2238], ["C", 0.3333, 0.5, 0.2238], ["C", 0.5, 0.8333, 0.2238], ["C", 0.5, 0.3333, 0.2238], ["C", 0.6667, 0.6667, 0.2238], ["C", 0.8333, 0.0, 0.2238], ["C", 0.6667, 0.1667, 0.2238], ["C", 0.8333, 0.5, 0.2238], ["C", 0.0, 0.8333, 0.2238], ["C", 0.0, 0.3333, 0.2238], ["H", 0.1667, 0.6667, 0.2462], ["H", 0.3333, 0.0, 0.2462], ["H", 0.1667, 0.1667, 0.2462], ["H", 0.3333, 0.5, 0.2462], ["H", 0.5, 0.8333, 0.2462], ["H", 0.5, 0.3333, 0.2462], ["H", 0.6667, 0.6667, 0.2462], ["H", 0.8333, 0.0, 0.2462], ["H", 0.6667, 0.1667, 0.2462], ["H", 0.8333, 0.5, 0.2462], ["H", 0.0, 0.8333, 0.2462], ["H", 0.0, 0.3333, 0.2462], ["O", 0.9474, 0.8425, 0.8625], ["O", 0.8322, 0.1656, 0.6081], ["N", 0.5496, 0.1149, 0.7652], ["O", 0.6586, 0.9058, 0.769], ["Ga", 0.5411, 0.2268, 0.6787], ["O", 0.6692, 0.3368, 0.7171], ["Ga", 0.0044, 0.1741, 0.6246], ["N", 0.0008, 0.5018, 0.963], ["O", 0.1512, 0.1085, 0.9148], ["O", 0.8599, 0.6835, 0.6081], ["Ga", 0.8733, 0.6156, 0.792], ["Mg", 0.2426, 0.8438, 0.8152], ["N", 0.6598, 0.7815, 0.8362], ["N", 0.6547, 0.3231, 0.6093], ["Ga", 0.6338, 0.5942, 0.8228], ["Ga", 0.5764, 0.9482, 0.6922], ["Ga", 0.2422, 0.2218, 0.7353], ["Mg", 0.7762, 0.4035, 0.8484], ["Ga", 0.7561, 0.8592, 0.7967], ["O", 0.3475, 0.6723, 0.6071], ["O", 0.7506, 0.0954, 0.7117], ["O", 0.6602, 0.3123, 0.965], ["Ga", 0.3841, 0.4612, 0.7815], ["O", 0.7695, 0.4457, 0.7688], ["N", 0.1805, 0.1857, 0.8542], ["Ga", 0.3222, 0.5, 0.6221], ["O", 0.0696, 0.4994, 0.7509], ["Ga", 0.7949, 0.8677, 0.8711], ["O", 0.7237, 0.6765, 0.7888], ["O", 0.5642, 0.893, 0.6563], ["Mg", 0.1827, 0.9641, 0.9382], ["O", 0.4856, 0.4969, 0.9652], ["Ga", 0.9538, 0.4025, 0.8929], ["O", 0.8268, 0.2764, 0.9226], ["N", 0.0717, 0.9254, 0.6611], ["O", 0.1644, 0.9706, 0.8088], ["O", 0.4062, 0.1271, 0.6505], ["Mg", 0.2368, 0.3666, 0.8333], ["O", 0.608, 0.9997, 0.9196], ["O", 0.7495, 0.8317, 0.9113], ["N", 0.0043, 0.0092, 0.6103], ["Ga", 0.0162, 0.6527, 0.6227], ["Ga", 0.8683, 0.7659, 0.7297], ["O", 0.1958, 0.3528, 0.7926], ["O", 0.3264, 0.1759, 0.6066], ["Ga", 0.9912, 0.3362, 0.9481], ["O", 0.2489, 0.7422, 0.6658], ["O", 0.2019, 0.8696, 0.8566], ["O", 0.9591, 0.3886, 0.6994], ["O", 0.5051, 0.003, 0.9669], ["Ga", 0.6626, 0.1548, 0.9504], ["Mg", 0.6181, 0.4563, 0.7431], ["Ga", 0.7155, 0.259, 0.7838], ["O", 0.8348, 0.1677, 0.9672], ["O", 0.7406, 0.2466, 0.8209], ["O", 0.1808, 0.7544, 0.7187], ["O", 0.8455, 0.6822, 0.964], ["Ga", 0.9076, 0.8464, 0.6334], ["Ga", 0.8416, 0.8454, 0.9462], ["O", 0.005, 0.4969, 0.6064], ["O", 0.1608, 0.8247, 0.9668], ["O", 0.2891, 0.5915, 0.8401], ["O", 0.9324, 0.9564, 0.7176], ["Ga", 0.5922, 0.7455, 0.6428], ["Ga", 0.0467, 0.3421, 0.7748], ["Ga", 0.1122, 0.4098, 0.7192], ["Ga", 0.0081, 0.664, 0.9489], ["Ga", 0.1301, 0.6974, 0.7565], ["O", 0.4842, 0.4808, 0.6075], ["O", 0.4314, 0.6402, 0.9169], ["O", 0.7775, 0.2619, 0.8726], ["Ga", 0.1392, 0.0031, 0.846], ["O", 0.6705, 0.8201, 0.6086], ["N", 0.9815, 0.75, 0.7617], ["N", 0.8624, 0.0699, 0.8711], ["O", 0.4223, 0.58, 0.6545], ["O", 0.2982, 0.8445, 0.7713], ["Ga", 0.6307, 0.1598, 0.7302], ["N", 0.5617, 0.4074, 0.6672], ["O", 0.7498, 0.7401, 0.658], ["O", 0.0745, 0.3356, 0.9046], ["N", 0.4769, 0.8135, 0.7194], ["O", 0.213, 0.0493, 0.7475], ["N", 0.1628, 0.3368, 0.61], ["Ga", 0.0417, 0.7473, 0.8784], ["Ga", 0.7555, 0.1129, 0.897], ["Ga", 0.4981, 0.9317, 0.7797], ["O", 0.3427, 0.6746, 0.967], ["O", 0.2867, 0.5165, 0.7049], ["O", 0.4112, 0.3734, 0.7502], ["Ga", 0.5696, 0.812, 0.9299], ["O", 0.9302, 0.9927, 0.7808], ["Ga", 0.7538, 0.5695, 0.6699], ["O", 0.3053, 0.1457, 0.9642], ["Mg", 0.3301, 0.9606, 0.7349], ["N", 0.0025, 0.9958, 0.9633], ["O", 0.8576, 0.2225, 0.7693], ["Ga", 0.5473, 0.7318, 0.7444], ["O", 0.6722, 0.8325, 0.9642], ["O", 0.0325, 0.3525, 0.8344], ["O", 0.4331, 0.6468, 0.7753], ["O", 0.6652, 0.6594, 0.7333], ["O", 0.7726, 0.5461, 0.8272], ["O", 0.2313, 0.2219, 0.6966], ["N", 0.9827, 0.552, 0.8693], ["Ga", 0.8559, 0.2195, 0.6806], ["Mg", 0.0767, 0.7475, 0.6816], ["Ga", 0.0879, 0.1818, 0.8864], ["N", 0.1819, 0.8366, 0.6114], ["Ga", 0.3489, 0.5282, 0.9481], ["O", 0.0822, 0.2526, 0.7408], ["Ga", 0.8565, 0.1969, 0.8426], ["O", 0.0472, 0.775, 0.9168], ["O", 0.6964, 0.1969, 0.6621], ["O", 0.9669, 0.1519, 0.6643], ["Ga", 0.0535, 0.0514, 0.6857], ["Ga", 0.5, 0.3218, 0.6276], ["O", 0.87, 0.6332, 0.7051], ["N", 0.1696, 0.3493, 0.962], ["Mg", 0.8664, 0.0624, 0.7459], ["O", 0.9289, 0.5998, 0.6564], ["Ga", 0.1552, 0.1761, 0.9502], ["Ga", 0.4645, 0.7408, 0.8318], ["Mg", 0.8769, 0.4728, 0.7256], ["Ga", 0.6679, 0.1686, 0.6234], ["Mg", 0.368, 0.836, 0.6324], ["Ga", 0.0951, 0.5494, 0.838], ["O", 0.4794, 0.0627, 0.7033], ["O", 0.4537, 0.8908, 0.8173], ["O", 0.5131, 0.0004, 0.6076], ["O", 0.0627, 0.6348, 0.8064], ["Ga", 0.0777, 0.949, 0.7756], ["Mg", 0.3857, 0.4296, 0.6824], ["Ga", 0.3092, 0.7016, 0.6981], ["Ga", 0.2198, 0.013, 0.6319], ["O", 0.4486, 0.4531, 0.8174]]}, "definitions": "The barrier for holes is the channel's valence edge less the insulator's, and that for electrons is the insulator's conduction edge less the channel's. By our own rule, the glass's valence edge passes over one filled level for every 20 anions, which in oxides usually puts it 0.2 to 0.7 eV under the highest, and with nitrogen can put it further. Its conduction edge passes over up to as many empty levels that are spread over fewer than ten atoms.", "run_times": ["r²SCAN and HSE06 on the channel's crystal (8 atoms): 8 s on 16 vCPUs (Intel Xeon).", "melt, quench and vibrations of the glass with PET-MAD, 6 runs (125 atoms): 1,481 to 2,695 s each on 4 vCPUs (AMD EPYC, Intel Xeon).", "r²SCAN relaxation of the glass in the DFT code, 6 runs (125 atoms): 164 to 1,038 s each on 16 vCPUs (AMD EPYC, Intel Xeon).", "levels of the glass in the DFT code, once with HSE06 and twice with dielectric-dependent PBE0, 6 runs (125 atoms): 477 to 850 s each on 16 vCPUs (AMD EPYC, Intel Xeon).", "melt and quench of the insulator on the channel with PET-MAD, 10 runs (304 atoms): 759 to 2,053 s each on 16 vCPUs (AMD EPYC, Intel Xeon).", "r²SCAN relaxation of the stack in the DFT code, 10 runs (400 atoms): 301 to 910 s each on 16 vCPUs (AMD EPYC, Intel Xeon)."]}